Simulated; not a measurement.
{"formula": "PdSn(BO3)2", "space_group": "P-1", "property": "refractive index and optical absorption", "method": {"name": "r²SCAN by independent particles, moved to HSE06's gap, without excitons, local fields, phonons or spin–orbit coupling", "program": "dft", "known_error": "In our tests on 54 crystals with direct gaps over 1.2 eV, it missed the refractive index measured below the gap by 3% on average, while Abbe numbers were about a quarter too high, and absorption near the edge was often only half the measured."}, "notes": ["If this gap lies between the filled and the empty d levels of Pd, excitations within that shell can absorb light far below it.", "The onsets share the error of HSE06's gap. We have no test on such crystals, and in our tests on nine compounds of Pd, Pt or Ir without moments, none an oxide, fluoride or chloride, HSE06 missed the measured gap by 0.3 eV on average, either way.", "Coordinates of k are in the reciprocal axes of the conventional cell.", "The remaining notes are on the crystal's structure and ground state.", "In our tests on compounds of Rh, Ir, Pd, Pt or Au with oxygen or a halogen, the gap in r²SCAN was typically 30 to 50% narrower than HSE06's, which may itself be too wide."], "caution": "Some of these results are doubtful; see the notes after them.", "values": {"refractive_index_at_long_wavelengths": 1.92, "electronic_permittivity": 3.67, "refractive_index_at_589_nm": 1.96, "refractive_index_at_589_nm_by_polarisation": {"at 54° from b": 1.82, "at 28° from c": 1.96, "at 21° from a": 2.09}, "birefringence_at_long_wavelengths": 0.235, "birefringence_at_589_nm": 0.265, "abbe_number": 28, "onset_of_direct_absorption_at_1_per_μm_eV": 3.29, "onset_above_band_gap_eV": 0.21, "onset_of_direct_absorption_at_10_per_μm_eV": 5.01, "direct_absorption_at_589_nm_per_μm": 0, "efficiency_of_an_ideal_solar_cell_0.5_μm_thick_by_direct_absorption_percent": 2.0}, "structure": {"cell": {"a": 4.723, "b": 4.782, "c": 5.529, "alpha": 87.88, "beta": 69.9, "gamma": 64.75}, "sites": [["Pd", "1a", 0, 0, 0], ["Sn", "1g", 0, 0.5, 0.5], ["B", "2i", 0.4534, 0.8046, 0.2671], ["O", "2i", 0.2033, 0.0855, 0.2459], ["O", "2i", 0.2438, 0.2128, 0.736], ["O", "2i", 0.4099, 0.5434, 0.2913]], "relaxed_in": "r²SCAN", "starting_structure": "a calculated one from the Alexandria database"}, "ground_state": {"method": "r²SCAN", "program": "dft", "energy_above_hull_meV_per_atom": 86, "magnetic_order": "none"}, "notes_on_the_results": {"notes": ["Every transition is moved up by 1.73 eV, which makes the least direct gap 3.15 eV, as in HSE06. The band gap in HSE06 is 3.08 eV, and without phonons nothing is absorbed between the two.", "The transition across r²SCAN's least direct gap, at a point near k = (0.18, 0.4, −0.46), is weak: its Kane energy 2|p|²/m is 0.01 eV, as a mean over polarisations. No transition at that point up to 3.0 eV higher has a mean Kane energy of 1 eV.", "Some polarisation reaches 1 per μm at 3.16 eV, and at 3.47 eV all of them do, a spread of 0.32 eV. The first polarisation lies at 48° from a and the last at 19° from b, 72° apart.", "Up to 10 eV, the mean ε₂, smoothed by 0.1 eV, has 5 peaks, of which the lowest in energy and the most prominent are 0.67 at 4.0 eV, 3.0 at 6.2 eV, 3.5 at 6.9 eV and 2.5 at 9.0 eV.", "Sunlight (AM1.5G) offers 1.5 mA/cm² above the band gap of 3.08 eV, of which a film 500 nm thick on a mirror, with no reflection at its front, absorbs 0.8 by direct transitions. With only the radiative loss of a perfect absorber with that gap, a film's efficiency would be 2.0%. That is as uncertain as the absorption near the edge.", "The shift exceeds the gap that it corrects, so the strength of the absorption near the edge is uncertain."]}, "run_times": {"this_property": ["HSE06 single point with band energies (10 atoms, 180 k-points, bands at 7 k-points): 19 s on 16 vCPUs (AMD EPYC).", "r²SCAN single point with independent-particle optics (10 atoms, 180 k-points, 68 bands, k·p interpolation between the k-points): 40 s on 4 vCPUs (AMD EPYC).", "r²SCAN single point with independent-particle optics (10 atoms, 180 k-points, 1 k-point for the optics, 18 empty bands): 19 s on 4 vCPUs (AMD EPYC).", "Together these used 9.0 vCPU-minutes."]}}